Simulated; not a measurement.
{"formula": "TiRh2", "space_group": "Pnma", "property": "orbital make-up of the electronic states", "method": {"name": "r²SCAN, with Löwdin's projections of the states", "program": "our DFT code", "known_error": "In our tests on 61 crystals, our DFT code and VASP agreed within 0.05 eV on a centre and 1 point on a share nine times in ten, but another choice of orbitals often changes a share by 10 to 60% of itself, and typically moves a centre by 0.1 eV, or by 0.3 for an early metal's d and 0.7 for a metal's p."}, "notes": ["Our DFT code projects the states on free atoms' orbitals, made orthogonal by Löwdin's method, and our own script averages over energy, so counts and shares are approximate.", "A shell's centre is the mean energy of the middle 80% of its filled states, over all its element's atoms, and its marks are the means around their 10% and 90% points. Its count includes its share of the bonds, so a formally empty shell has one too.", "Energies are from the Fermi level, and states are counted down to −12 eV, or −17 for Ti 3d. A shell may have gaps between its marks, so its centre is a mean and needn't be a level. Weight in a distant band can pull a mark far out, and the centre too.", "Densities of states are of both spins, and are converged to about 5%, except beside narrow peaks and in dips. Those at the Fermi level are averaged over about 0.1 eV, so beside a steep edge they take in its tail.", "The rest of the states lies in shells that aren't named, such as most elements' outer s, or in no orbital, as between the atoms. Most metals' empty p shells aren't projected on, so their neighbours' counts and shares take in part of that weight."], "structure": {"cell": {"a": 5.28, "b": 4.132, "c": 7.831}, "sites": [["Ti", "4c", 0.1858, 0.25, 0.1056], ["Rh", "4c", 0.0438, 0.25, 0.7817], ["Rh", "4c", 0.1678, 0.25, 0.4372]], "relaxed_in": "r²SCAN", "starting_structure": "a calculated one from the Open Quantum Materials Database"}, "values": {"filled_shells": {"Ti 3d": {"electrons_per_atom": 2.7, "centre_eV": -2.72, "lower_mark_eV": -4.8, "upper_mark_eV": -0.7}, "Rh 4d": {"electrons_per_atom": 8.3, "centre_eV": -2.91, "lower_mark_eV": -4.8, "upper_mark_eV": -1.0}}, "states_at_the_fermi_level_per_eV_per_atom": 0.46, "mean_states_per_eV_per_atom_in_ranges_from_the_fermi_level": {"−1.5 to 0 eV": 0.98, "−0.3 to 0 eV": 0.57, "0 to 0.3 eV": 0.48, "0 to 1.5 eV": 0.74}, "shares_at_the_fermi_level_percent": {"Rh 4d": 76, "Ti 3d": 15, "the rest": 9}, "states_at_the_fermi_level_per_eV_per_atom_of_its_element": {"Ti 3d": 0.21, "Rh 4d": 0.52}}, "ground_state": {"method": "r²SCAN", "program": "our DFT code", "energy_above_hull_meV_per_atom": 0, "magnetic_order": "none"}, "notes_on_the_results": {"notes": ["Within 1.5 eV of the Fermi level the density of states, per eV and atom and averaged over about 0.1 eV, is highest (1.62) at +1.40 eV. Within 1.5 eV of the Fermi level it is lowest (0.39) at +0.05 eV."]}, "run_times": {"this_property": ["Our DFT code, r²SCAN single point with density of states (12 atoms, 315 k-points, 1,872-point k-mesh for the density of states): 31 s on 16 vCPUs (AMD EPYC)."]}}